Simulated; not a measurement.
{"compound": "Fe2(C2H4OSe2)(CO)6", "formula": "C8H4Fe2O7Se2", "g_per_mol": 481.7, "ligands_with_charges_guessed_from_their_bond_lengths": {"C2H4OSe2": "[Se-]COC[Se-], bound by 2 Se to 2 metal atoms", "CO": "[C-]#[O+], bound by 1 C"}, "crystal": "The start is a measured structure (at 113 K, Song et al., 2013, doi:10.1021/om400309j; COD 4080978). Some of its sites were disordered, and only one of each was kept. As it's used here, it's in P2_1 and is made of molecules, with 2 C8H4Fe2O7Se2 in a primitive cell.", "method": "Plane-wave PAW DFT in VASP 6.6.1, at 520 eV, without spin–orbit coupling. rev-vdW-DF2 relaxed the crystal, with its cell and in its starting symmetry unless a mode at Γ proved clearly unstable, and the free molecule. r²SCAN-D4, r²SCAN+rVV10 and, in all but the dearest crystals, PBE0-D4 are single points on those structures. The compound is taken to stay this crystal and to evaporate whole: melting, other crystal forms, the loss of a ligand and decomposition weren't calculated, so a value doesn't show that it can be sublimed. Each molecule is in a cube that keeps it over 9 Å from its images, with a dipole correction. The crystal's k-mesh is 3×2×2 for its energies, in a primitive cell of 6.9×7.8×13.3 Å. PBE0's exact exchange is cut off at 7 Å in both phases. No larger or smaller molecule was tried in the vapour. Every method shares rev-vdW-DF2's harmonic vibrations. The crystal has no thermal expansion or disorder, which overstates the entropy of sublimation and the pressure. The gas is ideal, with one conformer and any mirror image. Above its melting point the real pressure is the liquid's, which is lower. The vibrations come from finite differences, of 0.007 Å in the gas and 0.007 Å in the crystal, in a cell of 138 atoms at one k-point, with Phonopy and no dipole–dipole correction. Imaginary modes count as real, and none as under 8 cm⁻¹.", "known_errors": ["In a check against measurements, rev-vdW-DF2 met our marks for enthalpies and temperatures, but missed our mark for changes between like compounds. They're mostly halides, carbonyls, cyclopentadienyls and β-diketonates, with no amide or alkoxide. Some vibrations, single points and gases' shapes were redone after its first scores.", "On 69 measured crystals the enthalpy's mean error was 13% in rev-vdW-DF2, 13% in r²SCAN-D4, 19% in r²SCAN+rVV10 and 11% in PBE0-D4, with biases of +8%, +3%, +17% and +3%. Part of that is the measurements', as two of one compound differ by 13% on average, in the 39 that have several. In rev-vdW-DF2 the change between 92 like pairs was off by 14 kJ/mol (81% of its mean size), with the right sign in 40 of the 53 changes of 10 kJ/mol or more.", "On 29, the kelvins at which a measured pressure is reached were off by 8%, 12%, 8% and 12%, in that order of methods, and the pressures by a mean 1.0, 1.6, 1.0 and 1.7 powers of ten. For the 16 metal-organics, hypothetical packings included, log10 of the calculated pressure over the measured one averaged +1.2, +1.9, +0.1 and +2.4, and 9 M(acac)3's entropies of sublimation were 12 to 20% too high, which r²SCAN+rVV10's high enthalpies offset.", "Hypothetical packings were off by 24% in 25 enthalpies and 15% in 6 temperatures, in rev-vdW-DF2. The worst temperature, ZrBr4's, was off by -44%.", "A second DFT program, our DFT code, repeated 44 early crystals' static energies on the same structures. It differed by a mean 1.5% in r²SCAN+rVV10, but was always lower in rev-vdW-DF2: by 4 to 7% for compounds with carbon, and by up to 18% for halides.", "In small crystals, 680 eV (six tested) or finer grids (five) moved the static energies by 0.6% at most. Another 3 Å on the least vacuum and the mesh's least repeat (eleven) moved them by up to 0.3%, or 2% in SbI3. A larger cell for the vibrations moved six crystals' entropies by up to 1.6%, and their lowest optical modes by up to 7%, but in 39 whose first cell had forces of over 0.04 eV/Å it moved the entropy by up to 6%, and in 17 of those a low mode by 10 to 58%. ", "For a random 30 early molecules of over 35 atoms, a longer search of the gas's shapes, from another seed, gained at most 0.6 kJ/mol (0.3% of the static energy). "], "spin": {"net_unpaired_electrons": "0", "about": "No other spin of the crystal's own molecule was calculated."}, "sublimation": [{"change": "Fe2(C2H4OSe2)(CO)6, crystal → Fe2(C2H4OSe2)(CO)6, gas", "static_energy_kJ_per_mol": {"rev-vdW-DF2": 107.1, "r²SCAN-D4": 104.3, "r²SCAN+rVV10": 116.4, "PBE0-D4": 104.7, "range": "12.1 kJ/mol, 11% of their mean size"}, "enthalpy_at_298_K_kJ_per_mol": {"rev-vdW-DF2": 102.2, "r²SCAN-D4": 99.3, "r²SCAN+rVV10": 111.4, "PBE0-D4": 99.7, "range": "12.1 kJ/mol, 12% of their mean size"}, "entropy_at_298_K_and_1_bar_J_per_mol_K": 233, "zero_point_change_kJ_per_mol": -3.4}], "vapour_pressure_over_the_crystal": {"°C": [25, 75, 125], "log10_Pa": {"r²SCAN-D4": [-0.2, 2.3, 4.1], "r²SCAN+rVV10": [-2.3, 0.5, 2.5], "PBE0-D4": [-0.3, 2.2, 4.1]}, "K_at_which_it_is_133_Pa_(1_Torr)": {"rev-vdW-DF2": 355, "r²SCAN-D4": 345, "r²SCAN+rVV10": 387, "PBE0-D4": 346, "range": "42 K, 12% of their mean size"}}, "parts_of_the_first_static_energy_kJ_per_mol": {"parting_the_rigid_molecules_in_rev-vdW-DF2": 108.3, "their_relaxing_in_the_gas_in_rev-vdW-DF2": -1.2, "the_D4_term_of_r²SCAN-D4": 63.0, "the_D4_term_of_PBE0-D4": 110.2}, "in_rev-vdW-DF2": {"mean_bonds_Å": {"measured": {"Fe–C": 1.794, "Fe–Se": 2.368, "Fe to Fe (bridged, and perhaps no bond)": 2.56}, "relaxed_crystal": {"Fe–C": 1.765, "Fe–Se": 2.383, "Fe to Fe (bridged, and perhaps no bond)": 2.563}, "gas": {"Fe–C": 1.769, "Fe–Se": 2.384, "Fe to Fe (bridged, and perhaps no bond)": 2.558}}, "crystal": {"density_g_per_cm3": 2.409, "short_contacts_between_molecules_Å": {"O···H": 2.47, "O···C": 3.16, "Se···H": 3.01, "Fe···O": 3.82}, "lowest_optical_modes_at_Γ_cm-1": "22 34 42 43 46 53 55 61 65 66 67 69", "space_group": "P2_1", "hall_symbol": "P 2yb", "cell_Å_and_degrees": [6.882, 13.265, 7.771, 90.0, 110.604, 90.0], "fractional_sites": "Se 0.4719 0.7462 0.4990; Se 0.9648 0.7502 0.3657; Fe 0.2041 0.6530 0.2754; Fe 0.2123 0.8461 0.2833; O 0.2114 0.4660 0.4777; O 0.5070 0.5996 0.1032; O 0.8614 0.6156 0.9290; O 0.2232 0.0320 0.4902; O 0.5207 0.8987 0.1170; O 0.8771 0.8897 0.9361; O 0.2402 0.8012 0.7343; C 0.2073 0.5404 0.3969; C 0.3890 0.6215 0.1733; C 0.9964 0.6302 0.0679; C 0.2194 0.9575 0.4101; C 0.3999 0.8771 0.1841; C 0.0092 0.8726 0.0757; C 0.4191 0.7495 0.7385; C 0.0564 0.7490 0.6425; H 0.4185 0.6700 0.7803; H 0.5532 0.7903 0.8321; H 0.0654 0.6688 0.6823; H 0.9298 0.7879 0.6700"}, "gas": {"Fe2(C2H4OSe2)(CO)6": {"search": "The learned potential OrbMol-v2 relaxed 32 shaken starts, with any groups turned, and no other isomer tried. DFT relaxed the shape that it has in the crystal's start, and the potential's lowest. They ended within 0.3 kJ/mol.", "ligand_atoms_at_bonding_distance": "Fe has 3 C and 2 Se (×2)", "dipole_D": 4.38, "symmetry_within_0.3_Å": {"symmetry_number": 1}, "lowest_modes_cm-1": "25 39 50 66 70 76 78 85 88 90 93 94", "structure_Å": "Se 0.569 -1.255 1.141; Se 0.805 0.924 -1.303; Fe -0.065 1.033 0.914; Fe -0.785 -0.764 -0.757; O 2.175 2.329 2.287; O -1.912 0.600 3.150; O -1.611 3.368 0.046; O -0.054 -2.920 -2.608; O -2.996 -2.048 0.671; O -2.697 0.706 -2.418; O 2.657 -1.277 -0.881; C 1.277 1.822 1.748; C -1.178 0.762 2.265; C -0.995 2.442 0.380; C -0.330 -2.066 -1.873; C -2.110 -1.545 0.112; C -1.929 0.129 -1.765; C 2.462 -1.486 0.488; C 2.631 0.070 -1.257; H 3.086 -0.814 1.105; H 2.688 -2.539 0.694; H 3.250 0.700 -0.594; H 2.978 0.126 -2.296"}}}, "run_times": ["r²SCAN single point on a molecule, to choose its spin, in VASP (23 atoms): 91 s on 16 vCPUs (AMD EPYC).", "rev-vdW-DF2 relaxation of a crystal and its cell in VASP (46 atoms): 844 s on 16 vCPUs (Intel Xeon).", "rev-vdW-DF2 force constants of a crystal by finite differences in VASP, 3 runs (138 atoms): 12,059 to 12,974 s each on 16 vCPUs (AMD EPYC, Intel Xeon).", "phonons and free energies from the force constants, in Phonopy (46 atoms): 4 s on 4 vCPUs (AMD EPYC).", "single points on a crystal, up to r²SCAN+rVV10, in VASP (46 atoms): 352 s on 16 vCPUs (AMD EPYC).", "single points on a crystal, up to PBE0, in VASP (46 atoms): 4,012 s on 16 vCPUs (Intel Xeon).", "rev-vdW-DF2 single point on a molecule in its crystal's shape, in VASP (23 atoms): 136 s on 16 vCPUs (AMD EPYC).", "a search of a molecule's shapes, with the learned potential OrbMol-v2 (23 atoms): 36 s on 8 vCPUs (Intel Xeon).", "rev-vdW-DF2 relaxation of a molecule in VASP, 2 runs (23 atoms): 1,138 to 1,434 s each on 16 vCPUs (Intel Xeon).", "rev-vdW-DF2 force constants of a molecule by finite differences in VASP, 2 runs (23 atoms): 1,624 to 2,338 s each on 16 vCPUs (AMD EPYC, Intel Xeon).", "single points on a molecule, up to r²SCAN+rVV10, in VASP (23 atoms): 399 s on 16 vCPUs (AMD EPYC).", "single points on a molecule, up to PBE0, in VASP (23 atoms): 166 s on 16 vCPUs (AMD EPYC)."]}